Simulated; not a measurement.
{"step": "cyclo[C(CH)CCCHCH]* → cyclo[CCCCHCH]* + CH*", "face": "D0₂₃-ZrAl₃(110)", "about": "Part of a network of reactions for the thermal atomic layer deposition of ZrAl3 on itself. The slab was cut from the crystal at rev-vdW-DF2's lattice (a = 4.007, c = 17.296 Å), and is 8.6 Å thick, with its lowest 57% of atoms held and Al outermost. In rev-vdW-DF2 it had the lowest surface energy of 26 endings of 5 low-index faces that aren't polar, each in its smallest cell, at chemical potentials midway between those of the film's equilibria with its two neighbouring solids. In rev-vdW-DF2's tests of this slab with Cl, CO and an adatom, a finer k-mesh than the energies' moved an energy of adsorption by up to 0.03 eV (1.9%), a wider cell (where the site was the same) by 0.01 eV (0.7%), and more held layers by 0.05 eV (3.6%), where the percentages are of those energies' mean size. The film is taken to be this form of the crystal, though it may grow in another, or be amorphous.", "method": "Plane-wave PAW DFT in our DFT code. rev-vdW-DF2 made the structures and vibrations, from starts that learned potentials proposed, and r²SCAN+rVV10, optB88-vdW and RPBE are single points on those structures. optB88-vdW is close kin to rev-vdW-DF2, so their agreement shows little, and RPBE has no dispersion, so it binds large fragments too weakly. A star marks what is adsorbed. Each fragment is alone in its cell on a clean face, where a film that grows is crowded and rough. Energies are electronic, with no zero-point energy unless they say so. The slab is Al66Zr18, with its lowest 48 atoms held, in a cell of 1.47 nm² by 25 Å, with a dipole correction. Its k-mesh is 2×2 shifted for structures and 3×3 shifted for energies, which are extrapolated from a Gaussian smearing of 0.2 eV. Each energy had a search for lower electronic states. rev-vdW-DF2's also tested for a magnet, and the other methods have spin only where it found one. Wavenumbers are with the slab held still, so by the reduced mass the stretch of a bond to one of its atoms is too low, by up to about half where that atom is much the lighter. Reactants and products are each at their lowest found, and apart, from runs that aren't among those timed here. Atoms count as bonded within 1.22 times the sum of their covalent radii plus 0.1 Å, and hollows of different stacking aren't told apart.", "search": "The learned potential PET-MAD began 18 scans and 40 guesses with the bonds half made, and refined the lowest, which it also tried at 24 other places. Another learned potential climbed from 32 copies of the lowest tops. DFT tried 2 of the lowest paths, and a lower one may exist. Moves between sites and conformers are taken to be faster than the step. One calculator jumped between all these structures, which is the likely cause of any warning on its trajectory's energy.", "known_errors": ["Against 15 barriers of small molecules on Ru, Rh, Ir and NiAl, derived from measurements (three are those of functionals that match molecular beams, one of them RPBE), the mean absolute error was 0.41 eV (46% of the mean size) in rev-vdW-DF2, 0.50 (55%) in r²SCAN+rVV10, 0.35 (39%) in optB88-vdW and 0.16 (18%) in RPBE. On average rev-vdW-DF2 put the 7 from the gas 0.56 eV (77%) too low, the 5 splittings on the surface 0.29 eV (31%) too low and the 3 recombinations 0.28 eV (22%) too high. In rev-vdW-DF2, 29 differences between them of over 0.2 eV (0.87 on average) were 58% off, and 86% had the right sign. So rev-vdW-DF2 missed our pass mark (0.2 eV and 25%, with differences under 50% off and 85% right in sign). RPBE met it. Trends between faces are barely tested. No measured case had a halogen, a precursor or a large ligand, or was on Mo or a silicide.", "A random 162 steps were searched again on PET-MAD alone, about three times as hard and from another seed. In rev-vdW-DF2 its top was over 0.1 eV lower (about 14% of a typical barrier) in 24, and that much higher in 11. Only 10 of the lower ones were converged saddles that lead to the products, and those were at most 0.5 eV lower.", "As a test of the program alone, VASP made r²SCAN+rVV10 single points on the same structures for 1099 steps of smaller fragments without spin. Its barriers differed from our DFT code's by a mean 0.004 eV (0.6% of their mean size), and by at most 0.03."], "outcome": "The top is a saddle that was converged on DFT's forces, with a negative curvature along its mode. DFT relaxations from its two sides gave the structures before and after it. Those could stop at 0.05 eV/Å, so either may be a shelf and no true minimum.", "top_above_the_reactants_eV": {"rev-vdW-DF2": 1.73, "r²SCAN+rVV10": 1.75, "optB88-vdW": 1.63, "RPBE": 1.83, "range": "0.20 eV, 12% of their mean size (0.12 eV without RPBE)"}, "reaction_energy_eV": {"rev-vdW-DF2": 0.58, "r²SCAN+rVV10": 0.48, "optB88-vdW": 0.47, "RPBE": 0.61, "range": "0.14 eV, 26% of their mean size (0.11 eV without RPBE)", "signs": "agree"}, "rates": {"about": "By transition-state theory, at kT/h over the highest in free energy of the top and the two sides, with no tunnelling, diffusion or count of equivalent paths. Where two fragments meet, a constant is per site, and is to be multiplied by both coverages. The adsorbate's atoms vibrate harmonically on a rigid slab, with imaginary modes and those under 50 cm⁻¹ raised to that, which understates the entropy of what is loosely bound.", "°C": [200, 300, 400], "forward": {"rev-vdW-DF2_zero_point_change_to_the_top_eV": -0.08, "rev-vdW-DF2_prefactor_over_the_top_at_300_°C_per_s": "9.1e+12", "log10_rate_constant_per_s": {"rev-vdW-DF2": [-4.7, -1.6, 0.6], "r²SCAN+rVV10": [-5.0, -1.8, 0.4], "optB88-vdW": [-3.7, -0.7, 1.4], "RPBE": [-5.8, -2.5, -0.1], "range": [2.1, 1.8, 1.5], "range_without_RPBE": [1.3, 1.1, 1.0]}}, "backward": {"rev-vdW-DF2_zero_point_change_to_the_top_eV": 0.0, "rev-vdW-DF2_prefactor_over_the_top_at_300_°C_per_s": "2.3e+12", "log10_rate_constant_per_s": {"rev-vdW-DF2": [0.1, 2.2, 3.8], "r²SCAN+rVV10": [-1.2, 1.1, 2.8], "optB88-vdW": [0.0, 2.2, 3.7], "RPBE": [-0.6, 1.6, 3.2], "range": [1.3, 1.1, 1.0], "range_without_RPBE": [1.3, 1.1, 1.0]}}}, "in_rev-vdW-DF2": {"apart": {"cyclo[C(CH)CCCHCH]*": "C to 2 Al; C to 1 Al; C to 3 Al and 1 Zr; C to 2 Al and 1 Zr", "CH*": "C to 2 Al and 2 Zr", "cyclo[CCCCHCH]*": "C to 2 Al and 1 Zr; C to 1 Al; C to 2 Al"}, "along_the_path": {"before": {"eV_against_the_top_on_the_structures_mesh": -1.14, "parting_C1–C3_Å": 1.5, "bonded": "C to 2 Al and 1 Zr; C to 1 Al; C to 1 Al and 1 Zr; C to 2 Al"}, "top": {"eV_against_the_top_on_the_structures_mesh": 0.0, "parting_C1–C3_Å": 2.15, "bonded": "C to 2 Al and 1 Zr (×2); C to 1 Al; C to 2 Al"}, "after": {"eV_against_the_top_on_the_structures_mesh": -0.49, "parting_C1–C3_Å": 3.05, "bonded": "C to 2 Al and 1 Zr (×2); C to 1 Al and 1 Zr; C to 2 Al"}}, "at_the_top": {"bonds_to_the_slab_Å": {"C1–Al(s)": [1.94, 2.02], "C1–Zr(s)": [2.46], "C3–Al(s)": [2.03], "C4–Al(s)": [2.01, 2.25], "C4–Zr(s)": [2.49], "C5–Al(s)": [1.99, 2.06]}, "own_bonds_Å": {"C1–H2": 1.1, "C3–C4": 1.45, "C4–C5": 1.52, "C5–C6": 1.44, "C6–H7": 1.09, "C3–C8": 1.43, "C6–C8": 1.39, "C8–H9": 1.09}, "bader_charge_e": -4.19, "bader_charges_e": {"C1": -1.47, "H2": 0.04, "C3": -0.53, "C4": -1.09, "C5": -1.13, "C6": -0.04, "H7": 0.03, "C8": -0.03, "H9": 0.03}, "work_function_eV": {"clean": 4.21, "with_it": 4.05}, "d_band_centre_of_the_bonded_atoms_when_clean_eV": 1.24, "largest_move_of_a_slab_atom_Å": 0.51, "wavenumbers_cm-1": "336i 108 216 239 262 294 365 433 580 592 627 703 766 789 828 856 890 902 1031 1081 1126 1168 1352 1386 3005 3084 3106", "structure_Å": "C1 0.00 0.00 0.55; H2 0.22 -0.29 1.59; C3 -2.04 0.50 1.00; C4 -2.74 1.47 0.17; C5 -3.04 2.67 1.05; C6 -2.62 2.25 2.37; H7 -2.73 2.87 3.27; C8 -2.05 0.99 2.34; H9 -1.63 0.47 3.21; Zr(s) 1.05 -1.13 -1.36; Al(s) -1.54 -1.10 -0.15; Al(s) 0.70 1.66 -0.17; Zr(s) -3.97 -0.03 -1.39; Al(s) -1.77 1.96 -1.52; Al(s) -4.81 2.36 0.20; Al(s) -2.41 4.36 0.06"}}, "run_times": ["a search for a fragment's poses with the learned potential PET-MAD (93 atoms): 1,293 s on 16 vCPUs (Intel Xeon).", "a search for a step's saddles with the learned potential PET-MAD (93 atoms): 645 s on 16 vCPUs (AMD EPYC).", "rev-vdW-DF2 search for a saddle and its ends in our DFT code, with the learned potential PET-MAD choosing the steps (93 atoms): 482 s on 16 vCPUs (Intel Xeon).", "rev-vdW-DF2 relaxation of a slab in our DFT code (84 atoms): 34 s on 16 vCPUs (Intel Xeon).", "rev-vdW-DF2 single point on a slab in our DFT code, with a search for lower electronic states, 3 runs (84 to 93 atoms): 63 to 338 s each on 16 vCPUs (AMD EPYC, Intel Xeon).", "r²SCAN+rVV10 single point on a slab in our DFT code, with a search for lower electronic states, 2 runs (84 to 93 atoms): 99 to 129 s each on 16 vCPUs (AMD EPYC).", "optB88-vdW single point on a slab in our DFT code, with a search for lower electronic states, 2 runs (84 to 93 atoms): 34 to 56 s each on 16 vCPUs (AMD EPYC).", "RPBE single point on a slab in our DFT code, with a search for lower electronic states, 2 runs (84 to 93 atoms): 31 to 42 s each on 16 vCPUs (AMD EPYC).", "searches for saddles and their ends with a learned potential, and not DFT (93 atoms): 32 s on one shared H100.", "rev-vdW-DF2 force constants of an adsorbate by finite differences in our DFT code, 2 runs (93 atoms): 404 to 565 s each on 16 vCPUs (AMD EPYC)."]}